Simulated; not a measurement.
{"formula": "LiGdSeS", "space_group": "R3m", "property": "band gap and magnetic moments under pressure", "method": {"name": "r²SCAN, from cells of slightly less and more volume with the shape and atoms relaxed, at 0 K", "program": "dft", "known_error": "In our tests of r²SCAN on nine mostly stiff crystals without moments, the gap's dE/d ln V was on average 1.0 eV from the measured one and its dE/dP 7 meV per GPa, though a soft crystal's error per GPa can be many times that, and those tests say nothing of a magnet's slopes."}, "notes": ["The remaining notes are on the crystal's structure and ground state.", "The gap in r²SCAN is typically 20 to 30% too narrow, by our tests.", "r²SCAN can choose the wrong magnetic order, or give one to a crystal that really has none."], "values": {"gap_slope_with_pressure_meV_per_GPa": -87.6, "gap_slope_with_log_volume_eV": 3.87, "least_direct_gap_slope_with_log_volume_eV": 4.28, "log_moment_slope_with_log_volume": 0.01, "hydrostatic_bulk_modulus_GPa": 44.2}, "structure": {"cell": {"a": 4.033, "c": 19.005}, "sites": [["Li", "3a", 0, 0, 0], ["Gd", "3a", 0, 0, 0.4962], ["Se", "3a", 0, 0, 0.2525], ["S", "3a", 0, 0, 0.7513]], "relaxed_in": "r²SCAN", "starting_structure": "a calculated one from the Open Quantum Materials Database"}, "ground_state": {"method": "r²SCAN", "program": "dft", "energy_above_hull_meV_per_atom": 4, "band_gap_eV": 2.2, "magnetic_order": "antiferromagnetic"}, "notes_on_the_results": {"notes": ["With 2% less and more volume (steps of 0.02 in ln V), and the shape and atoms relaxed, in the same magnetic order, the pressure changes by +0.93 and −0.84 GPa, which is a bulk modulus of 44.2 GPa. Each 1% of volume changes a by 0.25% and c by 0.49%.", "The r²SCAN gap changes by −79 meV when squeezed and by +76 meV when stretched, so dE/d ln V is 3.87 eV and dE/dP is −87.6 meV per GPa.", "The least direct gap changes by −86 meV when squeezed and by +85 meV when stretched, so its dE/d ln V is 4.28 eV and its dE/dP is −96.8 meV per GPa.", "The integral of the spin density's size, which is 1.78 μB per atom, changes by −0.02% when squeezed and by +0.02% when stretched, so d ln m/d ln V is 0.01."]}, "run_times": {"this_property": ["r²SCAN relaxation in a fixed cell, 9 runs (16 atoms, 120 k-points, spin-polarised): from 14 s (1 step) to 2.6 min (4 steps) on 16 vCPUs, summing to 7.5 min.", "r²SCAN single point with band energies, 3 runs (16 atoms, 120 k-points, bands at 34 k-points, spin-polarised): 24 to 36 s each on 16 vCPUs (Intel Xeon), summing to 89 s.", "Together these used 2.4 vCPU-hours."]}}